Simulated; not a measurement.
{"series": "Splitting the dimer of M(CF3)3, in the gas", "what_changes": "the central atom, M", "about": "These values are gathered from the members' own records, and the series may have further members that aren't given here. A pair of members is compared in the methods that have both. The methods disagree on it if two put it in opposite orders, each by more than any stated margin, and it's otherwise too close to tell if one is within that margin. Signs are counted likewise. A percentage is null where the mean size is within the margin. Agreement between methods doesn't show that they're right.", "quantities": [{"quantity": "the reaction's enthalpy at 298 K, in kJ/mol", "methods_and_checks": ["Single points, in Gaussian bases, on PBE0-D3(BJ) structures, with shared vibrational and spin–orbit terms. CCSD(T) is in a triple-zeta basis, with MP2's correction to quadruple zeta. A member may never have been made. The check that follows covers only the members that are marked as within it. On 20 measured enthalpies of splitting dimers (halides of Li, Na, K, Al, Ga, In, Sn and Fe, and Al2Me6), ωB97M-V is off by a mean of 5 kJ/mol (3.1%), and passes the marks that were set beforehand."], "members": [{"member": "B(CF3)3", "note": "The lowest dimer found is a loose pair, with no bonded bridge. By the learned potential, [B(CF3)3]2 has a rearranged form, with 1 C–F bond broken, that is about 141 kJ/mol lower. The values are for the intact form.", "ωB97M-V": 28.6, "PBE0-D3(BJ)": 14.7, "r²SCAN-D4": 28.3, "ωB97M(2)": 26.5}, {"member": "Ga(CF3)3", "note": "It's within the check. No ligand's usual donor atom bridges the dimer, which other contacts hold together.", "ωB97M-V": 89.2, "PBE0-D3(BJ)": 67.3, "r²SCAN-D4": 92.0, "ωB97M(2)": 89.7}, {"member": "In(CF3)3", "note": "It's within the check. No ligand's usual donor atom bridges the dimer, which other contacts hold together.", "ωB97M-V": 83.7, "PBE0-D3(BJ)": 62.3, "r²SCAN-D4": 82.3, "ωB97M(2)": 83.8}], "agreement": {"margin": 4.0, "all methods": {"on_each_member's_sign": {"agree": 3, "disagree": 0}, "on_each_pair's_order": {"agree": 3, "disagree": 0}}, "PBE0-D3(BJ) against ωB97M-V": {"on_each_member's_sign": {"agree": 3, "disagree": 0}, "on_each_pair's_order": {"agree": 3, "disagree": 0}, "mean_difference": -19.1, "mean_absolute_difference_as_percent_of_the_mean_size": 28.4, "mean_absolute_difference_in_changes_between_members_as_percent_of_their_mean_size": 13.2}, "r²SCAN-D4 against ωB97M-V": {"on_each_member's_sign": {"agree": 3, "disagree": 0}, "on_each_pair's_order": {"agree": 3, "disagree": 0}, "mean_difference": 0.367, "mean_absolute_difference_as_percent_of_the_mean_size": 2.2, "mean_absolute_difference_in_changes_between_members_as_percent_of_their_mean_size": 6.9}, "ωB97M(2) against ωB97M-V": {"on_each_member's_sign": {"agree": 3, "disagree": 0}, "on_each_pair's_order": {"agree": 3, "disagree": 0}, "mean_difference": -0.5, "mean_absolute_difference_as_percent_of_the_mean_size": 1.3, "mean_absolute_difference_in_changes_between_members_as_percent_of_their_mean_size": 4.3}}}]}